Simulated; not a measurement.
{"formula": "Ba2HoInSe5", "space_group": "Cmc2_1", "property": "spontaneous polarisation and its reversal", "method": {"name": "r²SCAN+rVV10, by the Berry phase along a path from a relaxed non-polar structure, at 0 K", "program": "Our DFT code, with our own scripts for that structure, the path, the branch and the barrier", "known_error": "In our tests on 22 ferroelectric phases, the polarisation at 0 K was typically 28% from the one measured at finite temperature and usually too high, by half or more in all five with barriers under 5 meV per atom. At worst it was 6.6 times the measured one in SrBi₂Ta₂O₉ and 3.5 times in Sn₂P₂S₆, or 1.9 and 2.3 times other published values, which we took up only after seeing those misses. No measurement tests the barrier or the field."}, "notes": ["The polarisation is the change from the reference, a non-polar structure halfway to the reversed crystal, on the one branch that the Berry phase follows over 6 points of a path from there to the crystal, which are interpolated and not relaxed. It is the charge that this route carries, and one that moves other atoms, or turns whole molecules, can give another size or the opposite sign.", "The reference was relaxed with its symmetry held, and is given with its own axes, origin and order of sites.", "The reference is the top of the path. Another route could be easier.", "The ideal field comes from the path's steepest slope of the energy against the polarisation, with the whole crystal turning over at once. Real crystals switch at far lower fields, by moving the walls between domains, if they don't break down first.", "The search went on to far references, which take a large shear, or a shift of over 1.2 Å for some atom or 0.56 Å as a root mean square.", "Of two far references that were found, DFT was given only the one that a learned potential, PET-OMat, chose after relaxing each itself. No value here is the potential's.", "References were sought only in the crystal's primitive cell. An antipolar order that needs a larger cell wasn't tried, and could lie far lower, even below the crystal.", "The tests that give the known error had no compound of Ho.", "The remaining notes are on the crystal's structure and ground state.", "Ho is calculated as trivalent, with its 4f electrons held in the core, so their moment and levels are left out. Its PAW file is pslibrary's, regenerated with an added f projector that was set by agreement with VASP.", "The gap in r²SCAN+rVV10 is typically 20 to 30% too narrow, by our tests."], "structure": {"cell": {"a": 4.256, "b": 18.779, "c": 13.309}, "sites": [["Ba", "4a", 0, 0.1175, 0], ["Ba", "4a", 0, 0.1329, 0.3686], ["Ho", "4a", 0, 0.2109, 0.6643], ["In", "4a", 0, 0.448, 0.2446], ["Se", "4a", 0, 0.0506, 0.6308], ["Se", "4a", 0, 0.2911, 0.0255], ["Se", "4a", 0, 0.3125, 0.3121], ["Se", "4a", 0, 0.356, 0.6815], ["Se", "4a", 0, 0.495, 0.9161]], "relaxed_in": "r²SCAN+rVV10", "starting_structure": "a calculated one from the Open Quantum Materials Database"}, "values": {"spontaneous_polarisation_μC_per_cm2": 27.8, "switching_barrier_upper_bound_meV_per_atom": 153, "polar_well_depth_upper_bound_meV_per_atom": 153, "ideal_switching_field_upper_bound_MV_per_cm": 71.4, "its_components_along_the_axes_μC_per_cm2": {"c": 27.8}, "quanta_between_branches_μC_per_cm2": {"c": 40.1}, "shifts_along_the_polarisation_Å": {"Ba1": 0.37, "Ba2": 0.19, "Ho": 0.01, "In": 1.08, "Se1": -0.43, "Se2": 0.07, "Se3": 0.07, "Se4": 0.24, "Se5": 0.04}, "reference_band_gap_eV": 0.29, "reference_energy_above_the_crystal_meV_per_atom": 153, "reference_structure": {"space_group": "Cmcm", "cell": {"a": 4.392, "b": 19.397, "c": 12.606}, "sites": [["Ba", "8f", 0, 0.3917, 0.0591], ["Ho", "4c", 0, 0.7259, 0.25], ["In", "4c", 0, 0.0879, 0.25], ["Se", "4a", 0, 0, 0], ["Se", "4c", 0, 0.523, 0.25], ["Se", "4c", 0, 0.8595, 0.25], ["Se", "8f", 0, 0.1955, 0.1067]]}}, "ground_state": {"method": "r²SCAN+rVV10", "program": "our DFT code", "energy_above_hull_meV_per_atom": 0, "magnetic_order_without_4f_moments": "none"}, "notes_on_the_results": {"notes": ["The shifts of the crystal's sites run from the reference to the crystal, and are measured from the mean of the Se atoms. The largest shift in any direction is 1.27 Å, of In.", "The path has a gap at every point that was calculated.", "A far one, in space group C2/c, lies 227 meV per atom above the crystal. It gives no polarisation, since it has no gap, or one under 0.15 eV, in r²SCAN+rVV10 (whose gaps are usually too narrow)."]}, "run_times": {"this_property": ["Our DFT code, r²SCAN+rVV10 relaxation, 4 runs (18 atoms): from 12 s (40 k-points, 2 steps) to 36 s (20 k-points, 10 steps) on 16 vCPUs (AMD EPYC), summing to 1.7 min.", "Our DFT code, r²SCAN+rVV10 single point, 2 runs (18 atoms): 20 s (80 k-points) and 41 s (192 k-points) on 16 vCPUs (AMD EPYC).", "Our DFT code, r²SCAN+rVV10 single point with band energies, 2 runs (18 atoms, 80 k-points): 17 s (bands at 4 k-points) and 27 s (bands at 69 k-points) on 16 vCPUs (AMD EPYC).", "Our DFT code, r²SCAN+rVV10 single point with Berry-phase polarisation, 6 runs (18 atoms, 72 k-points): 12 to 28 s each on 16 vCPUs (AMD EPYC), summing to 2.1 min.", "The learned potential PET-OMat, screening of polarisation-switching paths (18 atoms, 2 paths): 20 s on 4 vCPUs (AMD EPYC).", "Together these used 90 vCPU-minutes."]}}